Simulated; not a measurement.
{"formula": "Li2B4O7", "space_group": "I4_1cd", "property": "the electronic and static permittivities, Born charges and optical vibrations at Γ", "method": {"name": "the dielectric response, starting from the crystal as relaxed in PBE+D3", "program": "our DFT code", "run_in": "PBE+D3", "as_run": ["Our DFT code calculated the response to a field and the vibrations at Γ by perturbation theory in PBE+D3, for the relaxed crystal."], "by_quantity": ["birefringence: PBE+D3, of the electrons alone, at long wavelengths; in size", "refractive index: PBE+D3, of the electrons alone, at long wavelengths"], "in_general": "Perturbation theory gives the electronic permittivity and, except in most magnets, the Born charges. Where it can't take the ground state's functional, another stands in. Harmonic vibrations give the ions' part. Against measurements, r²SCAN's electronic permittivity was typically 5% off (HSE06's 2%), at worst 31% high or 66% low, and the top frequency 3%. Across 120 crystals, r²SCAN's static permittivity was typically 4% off below 20, and 21% above. Our DFT code gives the electrons' response and force constants. A repeat uses VASP. Our own scripts take slopes where runs give only forces or Berry phases, impose symmetry and sum rules, find the modes, and apply Gonze and Lee's formulas."}, "notes": ["Our DFT code calculated the response to a field and the vibrations at Γ by perturbation theory in PBE+D3, for the relaxed crystal."], "values": {"electronic_permittivity": 2.62, "static_permittivity": 6.7, "refractive_index": 1.619, "birefringence": 0.061, "lowest_optical_vibration_at_Γ_in_cm⁻¹": 103, "highest_vibration_at_Γ_without_the_longitudinal_shift_in_cm⁻¹": 1474, "highest_vibration_at_Γ_with_the_longitudinal_shift_in_cm⁻¹": 1474}, "structure": {"cell": {"a": 9.467, "c": 10.44}, "sites": [["Li", "16b", 0.1551, 0.1707, 0], ["B", "16b", 0.0527, 0.1125, 0.7389], ["B", "16b", 0.0862, 0.3317, 0.6076], ["O", "8a", 0, 0, 0.158], ["O", "16b", 0.0576, 0.3433, 0.0876], ["O", "16b", 0.068, 0.1786, 0.3121], ["O", "16b", 0.1378, 0.2187, 0.6731]], "relaxed_in": "PBE+D3", "starting_structure": "a measured one from the Crystallography Open Database"}, "notes_on_the_results": {"notes": ["Electronic permittivity ε∞, with the ions held: 2.69 in the plane of a and b and 2.49 along c, with a mean of 2.62. Well below the gap and above the vibrations, the mean gives a refractive index of 1.619, and the birefringence is 0.061, with the lower index for a field along c.", "Born charges in e, as means over directions, with their range over an element's sites: Li +1.13, B +2.00 to +2.34, O −1.60 to −1.54.", "Static permittivity, with the ions free and the cell held: 6.89 in the plane of a and b and 6.38 along c, with a mean of 6.72. Of the 4.10 that the ions add to the mean, 0.46 comes from the vibration at 129 cm⁻¹ (kinetic energy 73% O, 15% B and 12% Li) and 0.46 from that at 202 cm⁻¹ (56% Li and 43% O). The polar vibrations' mean frequency, weighted by what each adds and taken over inverse squares, is 237 cm⁻¹. That leaves out those under 129 cm⁻¹, which together add only 0.07.", "Optical vibrations at Γ, without the longitudinal shift, run from 103 to 1474 cm⁻¹, and number 153. The lowest one's kinetic energy is 70% O and 28% B, and the highest one's 68% B and 32% O. With the field that a long polar wave brings, the polar vibrations reach 1461 cm⁻¹ at most, so the highest frequency is still the 1474 of one that isn't polar."]}, "run_times": {"this_calculation": ["Our DFT code, PBE+D3 DFPT Γ-point phonons, permittivity and Born charges with their ground state (52 atoms, 3×3×3 k-mesh): 6.2 min on 16 vCPUs (AMD EPYC)."]}}